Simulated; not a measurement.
{"formula": "TiNbNi", "space_group": "Fmmm", "property": "orbital make-up of the electronic states", "method": {"name": "r²SCAN, with Löwdin's projections of the states", "program": "our DFT code", "known_error": "In our tests on 61 crystals, our DFT code and VASP agreed within 0.05 eV on a centre and 1 point on a share nine times in ten, but another choice of orbitals often changes a share by 10 to 60% of itself, and typically moves a centre by 0.1 eV, or by 0.3 for an early metal's d and 0.7 for a metal's p."}, "notes": ["Our DFT code projects the states on free atoms' orbitals, made orthogonal by Löwdin's method, and our own script averages over energy, so counts and shares are approximate.", "A shell's centre is the mean energy of the middle 80% of its filled states, over all its element's atoms, and its marks are the means around their 10% and 90% points. Its count includes its share of the bonds, so a formally empty shell has one too.", "Energies are from the Fermi level, and states are counted down to −12 eV, or −17 for Ti 3d and Nb 4d. A shell may have gaps between its marks, so its centre is a mean and needn't be a level. Weight in a distant band can pull a mark far out, and the centre too.", "Densities of states are of both spins, and are converged to about 5%, except beside narrow peaks and in dips. Those at the Fermi level are averaged over about 0.1 eV, so beside a steep edge they take in its tail.", "The rest of the states lies in shells that aren't named, such as most elements' outer s, or in no orbital, as between the atoms. Most metals' empty p shells aren't projected on, so their neighbours' counts and shares take in part of that weight."], "structure": {"cell": {"a": 4.906, "b": 8.186, "c": 8.999}, "sites": [["Ti", "8i", 0, 0, 0.1569], ["Nb", "8h", 0, 0.3418, 0], ["Ni", "8f", 0.25, 0.25, 0.25]], "relaxed_in": "r²SCAN", "starting_structure": "a calculated one from the Alexandria database"}, "values": {"filled_shells": {"Ti 3d": {"electrons_per_atom": 2.8, "centre_eV": -1.6, "lower_mark_eV": -3.7, "upper_mark_eV": -0.2}, "Nb 4d": {"electrons_per_atom": 4.4, "centre_eV": -2.03, "lower_mark_eV": -4.0, "upper_mark_eV": -0.5}, "Ni 3d": {"electrons_per_atom": 8.7, "centre_eV": -2.67, "lower_mark_eV": -3.8, "upper_mark_eV": -1.3}}, "states_at_the_fermi_level_per_eV_per_atom": 0.86, "mean_states_per_eV_per_atom_in_ranges_from_the_fermi_level": {"−1.5 to 0 eV": 1.1, "−0.3 to 0 eV": 1.12, "0 to 0.3 eV": 0.75, "0 to 1.5 eV": 1.03}, "shares_at_the_fermi_level_percent": {"Ti 3d": 46, "Nb 4d": 28, "Ni 3d": 11, "the rest": 16}, "states_at_the_fermi_level_per_eV_per_atom_of_its_element": {"Ti 3d": 1.18, "Nb 4d": 0.71, "Ni 3d": 0.29}}, "ground_state": {"method": "r²SCAN", "program": "our DFT code", "energy_above_hull_meV_per_atom": 22, "magnetic_order": "none"}, "notes_on_the_results": {"notes": ["Within 1.5 eV of the Fermi level the density of states, per eV and atom and averaged over about 0.1 eV, is highest (1.36) at −0.75 eV. Within 1.5 eV of the Fermi level it is lowest (0.68) at +0.10 eV."]}, "run_times": {"this_property": ["Our DFT code, r²SCAN single point with density of states (6 atoms, 9×9×9 k-mesh, 17×17×17 k-mesh for the density of states): 21 s on 16 vCPUs (AMD EPYC)."]}}